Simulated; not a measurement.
{"formula": "Ca2ZnSi3", "space_group": "Fmmm", "property": "surface energy and work function", "of": {"face": "(0 1 0)", "terminations": ["1.5 Ca (out of 2 Ca), with ZnSi3 at 2.16 Å beneath it as cut", "0.5 Ca (out of 2 Ca), with ZnSi3 at 2.14 Å beneath it as cut"]}, "method": {"name": "r²SCAN on a slab", "program": "dft", "known_error": "In our r²SCAN tests, work functions were 0.2 eV too low on average and up to 0.7 (37 faces of 16 crystals), and five elements' mean surface energies within 21% of measurement; compounds' are untested."}, "notes": ["The surface stress is rough: in our test on one face of a metal, it went from 0.8 to 1.9 N/m with the mesh and the thickness.", "The cut shares one plane's atoms unevenly between the two sides, and a face that ends in a whole plane can have very different values.", "The cut breaks 28.1 Ca–Si (3.20 to 3.22 Å) and 14.1 Ca–Zn (3.20 to 3.22 Å) bonds per nm², for the two new faces together.", "The slab's two sides differ, so its energy and stress are their means, and any pair of numbers is in the order of the terminations.", "The slab is bare and stoichiometric. A learned potential (PET-OMat) chose its cut and starting positions, from which r²SCAN relaxed it, with its middle held. A reconstruction may have been missed, and no other thickness was tried."], "caution": "The crystal's structure or ground state is in some doubt; see the notes after the results.", "values": {"mean_surface_energy_J_per_m2": 1.08, "work_function_eV": [3.15, 1.97], "mean_tensile_surface_stress_averaged_over_directions_N_per_m": 0.3, "outer_atoms_move_out_from_slab_middle_A": [{"Ca": -0.07}, {"Ca": -0.33}]}, "structure": {"cell": {"a": 8.11, "b": 8.718, "c": 14.036}, "sites": [["Ca", "8f", 0.25, 0.25, 0.25], ["Ca", "8h", 0, 0.2449, 0], ["Zn", "8i", 0, 0, 0.3336], ["Si", "8i", 0, 0, 0.1659], ["Si", "16n", 0.2491, 0, 0.4169]], "relaxed_in": "r²SCAN", "starting_structure": "a calculated one, made by putting other elements into a structure from the Materials Project or the Crystallography Open Database and relaxing it with the learned potential PET-OMat", "slab": {"atoms": 36, "thickness_A": 13.1, "surface_cell": {"a": 8.11, "b": 8.11, "gamma": 120.0}}}, "ground_state": {"method": "r²SCAN", "program": "dft", "energy_above_hull_meV_per_atom": 0, "magnetic_order": "none"}, "notes_on_the_results": {"notes": ["Another cut of this face gives 1.1 J/m², as the mean of its two sides.", "Another cut of this face gives 1.17 J/m².", "The remaining notes are on the crystal's structure and ground state.", "Learned potentials relaxed some other structures of this formula and put them higher, and DFT didn't calculate them, so one may still be lower."]}, "run_times": {"this_property": ["The learned potential PET-OMat, first guess at the structure, which DFT may not use (12 atoms): 8 s on 4 vCPUs (Intel Xeon).", "The learned potential PET-OMat, screening and relaxations of candidate slabs, 3 runs (at most 112 atoms): from 50 s (1 face) to 4.9 min (13 faces) on 16 vCPUs (AMD EPYC), summing to 6.8 min.", "r²SCAN relaxation in a fixed cell, 8 runs (cell with vacuum): from 39 s (48 atoms, 25 k-points, 4 steps) to 87 s (48 atoms, 25 k-points, 6 steps) on 16 vCPUs (Intel Xeon), summing to 8.8 min.", "r²SCAN single point, 11 runs: from 18 s (12 atoms, 10×10×10 k-mesh) to 92 s (48 atoms, 49 k-points, cell with vacuum) on 16 vCPUs, summing to 8.8 min.", "r²SCAN single point (12 atoms, 840 k-points): 2.3 min on 4 vCPUs (Intel Xeon).", "Together these used 6.7 vCPU-hours.", "These runs were for 8 cuts of its faces together."]}}